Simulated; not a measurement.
{"formula": "Au", "space_group": "Im-3m", "property": "electron–phonon coupling and superconductivity", "method": {"name": "An attempt at harmonic phonons and their coupling to the electrons by linear response in PBEsol, with spin–orbit coupling", "program": "dft", "known_error": "In our tests on 11 heavy superconductors it gave 0.4 to 3.4 times the measured transition temperatures, and typically 0.8 times."}, "notes": ["The second relaxation has no spin–orbit coupling.", "It's in PBEsol since the DFT code's linear response in r²SCAN doesn't take spin–orbit coupling."], "caution": "The crystal's structure or ground state is in some doubt; see the notes after the results.", "values": {"electron_phonon_coupling_lambda": null, "superconducting_temperature_K": null}, "structure": {"cell": {"a": 3.278}, "sites": [["Au", "2a", 0, 0, 0]], "relaxed_in": "r²SCAN", "starting_structure": "a calculated one from the Materials Cloud three-dimensional crystals database, as copied in the data set Massive Atomic Diversity"}, "ground_state": {"method": "r²SCAN", "program": "dft", "energy_above_hull_meV_per_atom": 20, "magnetic_order": "none"}, "notes_on_the_results": {"notes": ["No value is given. In PBEsol it has an imaginary harmonic phonon, of 1.5i meV at q = (0.2, 0.2, 0) in the reciprocal axes of the cell that is given, which is small enough to be an error of the meshes or the functional. In that phonon, Au has 100% of the atoms' mean square displacement. Of the mean square motion between Au and its nearest neighbours (Au), nearly all is across the bonds. There were 2 runs, in which the phonons' mesh, the k-points and the Fermi surface's mesh stood for supercells of the following widths. At 14, 42 and 118 Å, a calculated phonon was imaginary, at 1.8i meV. At 14, 56 and 118 Å, a calculated phonon was imaginary, at 1.5i meV. For the linear response, the crystal was first relaxed again in PBEsol, where its volume is 3.2% smaller.", "The remaining notes are on the crystal's structure and ground state.", "Another structure of this formula, one from the Materials Project in space group Fm-3m, lies 20 meV per atom below the crystal."]}, "run_times": {"this_property": ["PBEsol single point (1 atom, 8×8×8 k-mesh): 3 s on 4 vCPUs (AMD EPYC).", "PBEsol relaxation, 2 runs (1 atom): 6 s (18×18×18 k-mesh, 4 steps) and 9 s (24×24×24 k-mesh, 5 steps) on 4 vCPUs (AMD EPYC).", "PBEsol+SOC DFPT electron–phonon coupling with its ground state, Boltzmann resistivity and Eliashberg equations, stopped early after an imaginary phonon, 2 runs (1 atom, 5×5×5 q-mesh): 4.1 min (15×15×15 k-mesh) and 8.2 min (20×20×20 k-mesh) on 60 vCPUs (Intel Xeon).", "Together these used 12 vCPU-hours."]}}